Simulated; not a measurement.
{"formula": "RbAgPu2S4", "space_group": "Cmcm", "property": "orbital make-up of the electronic states", "method": {"name": "r²SCAN+rVV10, with Löwdin's projections of the states", "program": "our DFT code", "known_error": "In our tests on 61 crystals, our DFT code and VASP agreed within 0.05 eV on a centre and 1 point on a share nine times in ten, but another choice of orbitals often changes a share by 10 to 60% of itself, and typically moves a centre by 0.1 eV, or by 0.3 for an early metal's d and 0.7 for a metal's p."}, "notes": ["Our DFT code projects the states on free atoms' orbitals, made orthogonal by Löwdin's method, and our own script averages over energy, so counts and shares are approximate.", "A shell's centre is the mean energy of the middle 80% of its filled states, over all its element's atoms, and its marks are the means around their 10% and 90% points. Its count includes its share of the bonds, so a formally empty shell has one too.", "Energies are from the valence-band top, and states are counted down to −12 eV, or −17 for Rb 4p, Pu 6d and S 3p. A shell may have gaps between its marks, so its centre is a mean and needn't be a level. Weight in a distant band can pull a mark far out, and the centre too.", "In reality the 5f states of Pu are much changed by spin–orbit coupling and by correlation, which are left out, so their figures are only a rough guide.", "The shares of the highest filled and the lowest empty state are means over any states that are degenerate with them. Those within 0.3 eV can differ, since a flatter band nearby can outweigh that state.", "The rest of the states lies in shells that aren't named, such as most elements' outer s, or in no orbital, as between the atoms. Most metals' empty p shells aren't projected on, so their neighbours' counts and shares take in part of that weight.", "The d shell of Pu is wide enough to take in part of the neighbours' states, so its weight in the filled states can be too high.", "These states are calculated without spin–orbit coupling, which would split Rb 4p.", "The remaining notes are on the crystal's structure and ground state.", "A partly filled 5f shell has several states in r²SCAN, and a calculation can end in one that is up to 0.1 eV per atom above the lowest, with another gap and another ranking of the magnetic orders.", "r²SCAN puts the filled 5f levels of plutonium too high and the empty ones too low, so the real gap may be much wider than r²SCAN's.", "The ground state's two gaps alone don't show whether spin–orbit coupling has inverted the bands.", "r²SCAN+rVV10 can choose the wrong magnetic order, or give one to a crystal that really has none."], "caution": "The crystal's structure or ground state is in some doubt; see the notes after the results.", "values": {"filled_shells": {"Rb 4p": {"electrons_per_atom": 6.0, "centre_eV": -11.41, "lower_mark_eV": -11.6, "upper_mark_eV": -11.3}, "Ag 4d": {"electrons_per_atom": 9.7, "centre_eV": -4.91, "lower_mark_eV": -5.8, "upper_mark_eV": -2.5}, "Pu 6d": {"electrons_per_atom": 2.0, "centre_eV": null, "lower_mark_eV": null, "upper_mark_eV": -2.4}, "Pu 5f": {"electrons_per_atom": 5.3, "centre_eV": -1.18, "lower_mark_eV": -2.5, "upper_mark_eV": -0.6}, "S 3p": {"electrons_per_atom": 4.7, "centre_eV": -3.43, "lower_mark_eV": -5.4, "upper_mark_eV": -2.0}}, "shares_within_0.3_eV_of_the_valence_band_top_percent": {"Pu 5f": 63, "S 3p": 28, "Pu 6d": 4, "Ag 4d": 2, "the rest": 3}, "shares_within_0.3_eV_of_the_conduction_band_bottom_percent": {"Pu 5f": 89, "Pu 6d": 6, "S 3p": 3, "the rest": 2}, "shares_of_the_highest_filled_state_percent": {"Pu 5f": 54, "S 3p": 40, "Ag 4d": 3, "Pu 6d": 1, "the rest": 2}, "shares_of_the_lowest_empty_state_percent": {"Pu 5f": 49, "Pu 6d": 41, "S 3p": 4, "Ag 4d": 1, "the rest": 6}, "other_spins_edge_below_the_valence_band_top_eV": 1.37, "other_spins_edge_above_the_conduction_band_bottom_eV": 0.95, "top_and_bottom_have_opposite_spins": false}, "structure": {"cell": {"a": 4.122, "b": 13.923, "c": 14.135}, "sites": [["Rb", "4c", 0, 0.1163, 0.25], ["Ag", "4c", 0, 0.8389, 0.25], ["Pu", "8f", 0, 0.37, 0.062], ["S", "4a", 0, 0, 0], ["S", "4c", 0, 0.4408, 0.25], ["S", "8f", 0, 0.2594, 0.6023]], "relaxed_in": "r²SCAN+rVV10", "starting_structure": "a calculated one from the Alexandria database"}, "ground_state": {"method": "r²SCAN+rVV10", "program": "our DFT code", "energy_above_hull_meV_per_atom": 14, "magnetic_order": "ferromagnetic", "kind_of_order_is_decided_in_this_method": false}, "notes_on_the_results": {"notes": ["Part of Pu 6d lies far down, among the s bands, which pull its lower mark down to −13.3 eV, and can pull its centre too, which comes out at −5.34 eV, so neither is given as a value.", "The highest energy at which Rb 4p holds most of the states is −11.29 eV, and the next band begins 5.25 eV above that.", "The remaining notes are on the crystal's structure and ground state.", "The ground state's moments on plutonium are the spins alone, without the orbital moments that spin–orbit coupling brings. The real moments on plutonium, and their order, may be quite different, or they may vanish.", "The magnetic order is undecided, since the lowest states are too close to rank with confidence.", "The gap depends on the order: in r²SCAN+rVV10 and on the same k-points, another state, with opposed spins and no net moment, has a gap that is 0.42 eV wider."]}, "run_times": {"this_property": ["Our DFT code, r²SCAN+rVV10 single point with density of states (16 atoms, 192 k-points, 784-point k-mesh for the density of states, spin-polarised): 4.6 min on 16 vCPUs (Intel Xeon)."]}}